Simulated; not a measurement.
{"formula": "Ni5Al", "space_group": "C2/m", "property": "plasma frequency and Fermi velocity", "method": {"name": "r²SCAN", "program": "The DFT code and BoltzTraP2 26.3.1", "known_error": "In our tests on 28 metals, its plasma frequencies missed the measured ones by 13% in the median and were mostly too high, most of all in the magnets Fe and FeSn, at 1.7 and 2.6 times the measured."}, "notes": ["BoltzTraP2 interpolated the bands from 897 irreducible k-points. The sums over the Fermi surface are at 300 K, without spin–orbit coupling. The plasma frequency is Drude's, unscreened. All electrons are taken to have one mean free path λ, which isn't calculated. Correlations that make electrons heavier are left out.", "These are the figures of the magnetic order that is given, and can change much with that order.", "The remaining notes are on the crystal's structure and ground state.", "r²SCAN can give a metal moments that are too large, or that the real one lacks, and can choose the wrong order."], "caution": "The crystal's structure or ground state is in some doubt; see the notes after the results.", "values": {"plasma_frequency_eV": 5.01, "rms_fermi_velocity_1e5_m_per_s": 3.54, "resistivity_times_mean_free_path_1e-16_ohm_m2": 8.89, "lowest_plasma_frequency_eV": 4.74, "highest_plasma_frequency_eV": 5.33, "resistivity_times_mean_free_path_along_best_axis_1e-16_ohm_m2": 8.41, "resistivity_times_mean_free_path_along_worst_axis_1e-16_ohm_m2": 9.67, "spin_polarisation_of_current_percent": 53}, "structure": {"cell": {"a": 7.809, "b": 3.522, "c": 4.957, "beta": 107.57}, "sites": [["Ni", "2a", 0, 0, 0], ["Ni", "4i", 0.3324, 0, 0.1626], ["Ni", "4i", 0.3336, 0, 0.67], ["Al", "2c", 0, 0, 0.5]], "relaxed_in": "r²SCAN", "starting_structure": "a calculated one from the Alexandria database"}, "ground_state": {"method": "r²SCAN", "program": "dft", "energy_above_hull_meV_per_atom": 36, "magnetic_order": "ferromagnetic"}, "notes_on_the_results": {"notes": ["The plasma frequency is 5.33 eV at 3° from [10−1], 4.96 along b and 4.74 at 24° from [101], with a root mean square of 5.01.", "The resistivity times λ is 8.41 × 10⁻¹⁶ Ω m² along b, 8.70 at 13° from c and 9.67 at 13° from the normal to the bc plane, with a harmonic mean of 8.89.", "The mean plasma frequency is 4.38 eV for the majority spin and 2.44 eV for the minority spin, which add in squares. In these sums the two spins have 0.17 and 0.66 states per eV and atom, with root-mean-square velocities of 6.83 and 1.93 × 10⁵ m/s. With one relaxation time, the current's spin polarisation is 53%, in favour of the majority spin.", "The remaining notes are on the crystal's structure and ground state.", "Another structure of this formula, one from Alexandria in space group Cmmm, lies 19 meV per atom below the crystal."]}, "run_times": {"this_property": ["r²SCAN single point with band energies, 4 runs (6 atoms, 1,568 k-points, spin-polarised): from 19 s (bands at 448 k-points) to 24 s (bands at 320 k-points) on 16 vCPUs (AMD EPYC), summing to 87 s.", "BoltzTraP2, band interpolation and Boltzmann transport, 2 runs (6 atoms): 19 s (13 bands, 326 irreducible k-points) and 24 s (14 bands, 897 irreducible k-points) on 4 vCPUs (AMD EPYC).", "Together these used 26 vCPU-minutes."]}}